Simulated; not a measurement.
{"subject": "2H-MoSe₂ with W on 4.17% of the Mo sites (6.7×10²⁰ cm⁻³)", "series": ["Dopants on 4.17% of the Mo sites of 2H-MoSe₂ (6.7×10²⁰ cm⁻³)", "W on Mo in 2H-MoSe₂"], "host": {"name": "2H-MoSe₂", "space_group": "P6_3/mmc", "conventional_vectors_ang": {"a": [3.305, 0.0, 0.0], "b": [-1.653, 2.863, 0.0], "c": [0.0, 0.0, 13.093]}, "about": "Its lattice was relaxed beforehand in our DFT code, with r²SCAN+rVV10. It's the bulk layered crystal, and not a monolayer. Where the cell has several layers, only one holds a dopant.", "conduction_edge_at": "0.54 of the way from Γ to K", "valence_edge_at": "Γ"}, "cell": {"about": "One neutral dopant in a periodic cell with the undoped lattice, so the dopants form an ordered array, all of them substitutional, with no pairs, clusters or compensating defects. It doesn't show whether so much can be dissolved, or how much of it would be active in a real sample. In particular, one neutral dopant can't form a negative DX centre by taking another's electron.", "formula": "Mo23Se48W", "nearest_dopants_apart_ang": 11.4, "vectors_ang": [[9.916, -5.725, 0.0], [0.0, -11.45, 0.0], [0.0, 0.0, -13.093]]}, "structure": {"method": "r²SCAN+rVV10 in VASP 6.6.1 (our patched build), on a k-mesh of 3×3×3, through Γ, with our own optimiser. PBEsol first relaxed 6 starts with no symmetry in a cell of 72 atoms: the dopant on its site, with its neighbours moved out or in, with a bond broken in either of two ways, and shaken. r²SCAN+rVV10 then relaxed the lowest few there, each with the symmetry that it nearly had, and the best once more with no symmetry and a bond stretched. A form with less symmetry is taken only if it's lower by about 0.03 eV. In r²SCAN+rVV10, a dopant whose valence differs from the replaced atom's began with a moment, and unless one is given lost it, or was lower without it. A hybrid's own relaxation, which wasn't run, might trap a carrier that this leaves free.", "site": "Mo site, beside 6 Se", "point_group": "-6m2", "keeps_the_site's_symmetry": true, "dopant's_move_ang": 0.0, "bonds_ang": ["Se 2.529", "Se 2.529", "Se 2.529", "Se 2.529", "Se 2.529", "Se 2.529"], "the_replaced_atom's_bonds_ang": ["Se 2.530", "Se 2.530", "Se 2.530", "Se 2.530", "Se 2.530", "Se 2.530"], "atoms_near_the_dopant_ang": ["W 0.000 0.000 0.000", "Se -1.651 -0.953 1.660", "Se 0.000 1.907 1.660", "Se 1.651 -0.953 1.660", "Se 1.651 -0.953 -1.660", "Se -1.651 -0.953 -1.660", "Se 0.000 1.907 -1.660", "Mo 1.649 -2.866 0.000", "Mo 1.658 2.862 0.000", "Mo 3.307 0.005 0.000", "Mo -3.307 0.005 0.000", "Mo -1.650 -2.866 0.000", "Mo -1.658 2.862 0.000", "Se 3.309 1.911 1.661", "Se 3.309 1.911 -1.661", "Se -3.309 1.911 1.661", "Se -3.309 1.911 -1.661", "Se 0.000 -3.821 1.661", "Se 0.000 -3.821 -1.661"]}, "lattice_strain": {"method": "r²SCAN+rVV10 in VASP 6.6.1 (our patched build): the doped cell's stress, less the undoped cell's and corrected for the plane waves' cutoff and the forces left on its atoms, over the host's stiffness. This is the strain that would free the cell, to first order, averaged over the dopant's orientations. It includes the free carriers' own effect. The bands below are at the undoped lattice, and the gap's further change is the undoped host's under this strain, in r²SCAN+rVV10.", "known_error": "Against measured lattices, for 17 dopants in Si, Ge, diamond, GaAs, GaSb and two oxides, the median error in the strain over the dopants' density was 0.25 Å³, or 9%, with every sign right, which passed our check. In those oxides, Nb's in SrTiO₃ was 1% too large, and Sn's in In₂O₃ 37% too small. It has no layered host.", "mean_linear_strain_percent": 0.001, "by_axis_percent": {"across c": -0.002, "along c": 0.007}, "linear_strain_over_the_dopants'_density_ang3": 0.02, "gap's_further_change_eV": 0.0}, "bands": {"method": "Each method is a self-consistent run in VASP 6.6.1 (our patched build) on the structure above, with a Gaussian smearing of 0.08 eV and no spin–orbit coupling. Our own script unfolds its orbitals by projecting them on the host's Bloch states. A doped cell's band edge is where most of the weight of the host's edge state has gone, so the dopant's own states may lie in the gap beyond it. Where the dopant splits degenerate states, an edge or valley is the mean of those that fold onto one k-point of the cell. Changes are from the same cell with no dopant, and an edge's own shift is against the mean potential at the cores of the host's atoms beyond the dopant's neighbours. A share on an atom is that of the weight within all the atoms' spheres. Carriers count as free where over half of their orbital (or 35%, if that gives a whole number of them) lies on the host's few states nearest the edge, or nearly all on its nearest dozen, and the edge itself holds some. Two filled orbitals that share one such state evenly count as one. The plane waves reach 330 eV, with the PAW files Mo_sv, Se_GW and W_sv. The array folds host states near the conduction edge onto each other, and the dopant's self-consistent potential mixes them. The scattering potential is the root-mean-square matrix element between those that first become nearly level, about 0.01 eV from the edge and 0.63 Å⁻¹ apart, times the cell's volume. Where a second band is nearly level at the same wavevector, the mean includes the element with it too, which may be zero by symmetry. In the Born approximation the rate of scattering between them goes as its square. It isn't a mobility, and says nothing of scattering between other states. It's left out where the dopant mixes them strongly with further levels.", "known_error": "For 11 isovalent dopants in tetrahedral hosts and In₂O₃, HSE06's change of gap, with the lattice free, always had the measured sign, and a median error of 0.02 eV, or 18% (15 to 34% in the meta-GGAs). It missed our check on the differences between one host's dopants. In our tests on F in ZnO and Al in Si, a cutoff of 620 eV with finer grids moved the meta-GGAs' change of gap, Fermi level and mass by at most 1%. For Al in 54 atoms of Si, a finer k-mesh moved HSE06's by 3%, 1% and under 1%. The array's shape matters. For 147 dopants in two shapes of cell, scaled to one concentration, r²SCAN's change of gap differed by a median of 0.012 eV (28% of it), and for one in ten by over 0.04 eV, or more than its own size.", "HSE06, a screened hybrid": {"k_mesh": "2×2×2, shifted off Γ", "spin": "It was run without spin.", "outcome": "It gives no free carriers.", "undoped_gap_eV": 1.388, "gap_change_eV": 0.004, "conduction_edge": {"shift_eV": 0.005, "weight_kept_percent": 99, "on_the_dopant_percent": 1.1}, "valence_edge": {"shift_eV": 0.002, "weight_kept_percent": 100, "on_the_dopant_percent": 2.2}, "gap_between_the_cell's_filled_and_empty_bands_at_the_k_points_run_eV": 1.39, "next_valleys": [{"band": "conduction", "at": "0.25 of the way from K to H", "from_the_edge_when_undoped_eV": 0.17, "change_eV": 0.003}, {"band": "valence", "at": "K", "from_the_edge_when_undoped_eV": 0.272, "change_eV": -0.003}], "conduction_band_at_the_level_that_one_electron_for_each_dopant_would_reach": {"slope_over_the_undoped_band's": 1.01, "with_only_the_seven_nearest_put_down_to_the_array": 1.01, "with_the_array's_own_slowing": 1.0, "weight_kept_percent": 99, "on_the_dopant_percent": 2.1, "mostly_in_its_shell": "d", "on_the_replaced_atom_when_undoped_percent": 3.1}, "scattering_potential_for_electrons_eV_ang3": 6.0}, "r²SCAN, a meta-GGA": {"k_mesh": "5×5×5, through Γ", "spin": "It was run without spin.", "outcome": "It gives no free carriers.", "undoped_gap_eV": 0.998, "gap_change_eV": 0.004, "conduction_edge": {"shift_eV": 0.006, "weight_kept_percent": 99, "on_the_dopant_percent": 1.1}, "valence_edge": {"shift_eV": 0.001, "weight_kept_percent": 100, "on_the_dopant_percent": 2.2}, "gap_between_the_cell's_filled_and_empty_bands_at_the_k_points_run_eV": 1.001, "next_valleys": [{"band": "conduction", "at": "0.25 of the way from K to H", "from_the_edge_when_undoped_eV": 0.179, "change_eV": 0.003}, {"band": "valence", "at": "K", "from_the_edge_when_undoped_eV": 0.323, "change_eV": -0.003}], "conduction_band_at_the_level_that_one_electron_for_each_dopant_would_reach": {"slope_over_the_undoped_band's": 1.01, "with_only_the_seven_nearest_put_down_to_the_array": 1.01, "with_the_array's_own_slowing": 1.0, "weight_kept_percent": 99, "on_the_dopant_percent": 2.1, "mostly_in_its_shell": "d", "on_the_replaced_atom_when_undoped_percent": 3.1}, "scattering_potential_for_electrons_eV_ang3": 6.0}, "TASK, a meta-GGA made for band gaps": {"k_mesh": "5×5×5, through Γ", "spin": "It was run without spin.", "outcome": "It gives no free carriers.", "undoped_gap_eV": 1.223, "gap_change_eV": 0.003, "conduction_edge": {"shift_eV": 0.004, "weight_kept_percent": 96, "on_the_dopant_percent": 0.9}, "valence_edge": {"shift_eV": 0.001, "weight_kept_percent": 100, "on_the_dopant_percent": 2.3}, "gap_between_the_cell's_filled_and_empty_bands_at_the_k_points_run_eV": 1.225, "next_valleys": [{"band": "conduction", "at": "0.25 of the way from K to H", "from_the_edge_when_undoped_eV": 0.032, "change_eV": 0.004}, {"band": "valence", "at": "K", "from_the_edge_when_undoped_eV": 0.33, "change_eV": -0.004}], "conduction_band_at_the_level_that_one_electron_for_each_dopant_would_reach": {"slope_over_the_undoped_band's": 1.02, "with_only_the_seven_nearest_put_down_to_the_array": 1.02, "with_the_array's_own_slowing": 1.0, "weight_kept_percent": 97, "on_the_dopant_percent": 1.7, "mostly_in_its_shell": "d", "on_the_replaced_atom_when_undoped_percent": 3.1}, "scattering_potential_for_electrons_eV_ang3": 5.0}, "LAK, a meta-GGA made for gaps and bonding": {"k_mesh": "5×5×5, through Γ", "spin": "It was run without spin.", "outcome": "It gives no free carriers.", "undoped_gap_eV": 1.062, "gap_change_eV": 0.004, "conduction_edge": {"shift_eV": 0.006, "weight_kept_percent": 99, "on_the_dopant_percent": 1.0}, "valence_edge": {"shift_eV": 0.002, "weight_kept_percent": 100, "on_the_dopant_percent": 2.2}, "gap_between_the_cell's_filled_and_empty_bands_at_the_k_points_run_eV": 1.065, "next_valleys": [{"band": "conduction", "at": "0.25 of the way from K to H", "from_the_edge_when_undoped_eV": 0.172, "change_eV": 0.004}, {"band": "valence", "at": "K", "from_the_edge_when_undoped_eV": 0.315, "change_eV": -0.004}], "conduction_band_at_the_level_that_one_electron_for_each_dopant_would_reach": {"slope_over_the_undoped_band's": 1.01, "with_only_the_seven_nearest_put_down_to_the_array": 1.01, "with_the_array's_own_slowing": 1.0, "weight_kept_percent": 99, "on_the_dopant_percent": 2.0, "mostly_in_its_shell": "d", "on_the_replaced_atom_when_undoped_percent": 3.1}, "scattering_potential_for_electrons_eV_ang3": 6.0}, "agreement": "The methods agree on the number of free carriers. At the undoped lattice the gap changes by no more than 0.01 eV in HSE06, r²SCAN, TASK and LAK."}, "run_times": ["PBEsol relaxation of a doped cell in VASP, 6 runs (72 atoms): 582 to 1,419 s each on 8 vCPUs (AMD EPYC, Intel Xeon).", "r²SCAN+rVV10 relaxation of a doped cell in VASP, 2 runs (72 atoms): 446 to 2,006 s each on 32 vCPUs (AMD EPYC, Intel Xeon).", "r²SCAN+rVV10 stress of the doped cell in VASP (72 atoms): 1,265 s on 32 vCPUs (AMD EPYC).", "r²SCAN+rVV10 stress of the undoped cell in VASP (72 atoms): 1,333 s on 32 vCPUs (AMD EPYC).", "r²SCAN bands of the doped cell in VASP (72 atoms): 803 s on 32 vCPUs (AMD EPYC).", "r²SCAN bands of the undoped cell in VASP (72 atoms): 1,188 s on 32 vCPUs (AMD EPYC).", "TASK bands of the doped cell in VASP (72 atoms): 1,073 s on 32 vCPUs (AMD EPYC).", "TASK bands of the undoped cell in VASP (72 atoms): 948 s on 32 vCPUs (AMD EPYC).", "LAK bands of the doped cell in VASP (72 atoms): 1,231 s on 32 vCPUs (Intel Xeon).", "LAK bands of the undoped cell in VASP (72 atoms): 1,325 s on 32 vCPUs (AMD EPYC).", "HSE06 bands of the doped cell in VASP (72 atoms): 4,535 s on 32 vCPUs (Intel Xeon).", "HSE06 bands of the undoped cell in VASP (72 atoms): 5,529 s on 32 vCPUs (AMD EPYC)."]}